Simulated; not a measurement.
{"formula": "CsK2", "space_group": "P6_3/mmc", "property": "surface energy and work function", "of": {"face": "(1 0 -1 0)", "termination": "half a plane of K, with 2 K at 1.34 Å and Cs2K at 2.67 Å beneath it as cut"}, "method": {"name": "r²SCAN on a slab", "program": "dft", "known_error": "In our r²SCAN tests, work functions were 0.2 eV too low on average and up to 0.7 (37 faces of 16 crystals), and five elements' mean surface energies within 21% of measurement; compounds' are untested."}, "notes": ["The surface stress is rough: in our test on one face of a metal, it went from 0.8 to 1.9 N/m with the mesh and the thickness.", "The cut leaves half of one plane on each side, and a face that ends in a whole plane can have very different values.", "The cut breaks 7.2 K–K (4.64 to 4.66 Å) and 1.4 Cs–Cs (5.64 Å) bonds per nm², for the two new faces together.", "The slab is bare and stoichiometric. A learned potential (PET-OMat) chose its cut and starting positions, from which r²SCAN relaxed it. A reconstruction may have been missed, and no other thickness was tried."], "caution": "Some of these results are doubtful; see the notes after them.", "values": {"surface_energy_J_per_m2": 0.11, "work_function_eV": 2.21, "tensile_surface_stress_averaged_over_directions_N_per_m": 0.1, "outer_atoms_move_out_from_slab_middle_A": {"K": -0.26}}, "structure": {"cell": {"a": 9.207, "c": 15.131}, "sites": [["Cs", "4f", "1/3", "2/3", 0.0623], ["K", "2a", 0, 0, 0], ["K", "6h", 0.8312, 0.6624, 0.25]], "relaxed_in": "r²SCAN", "starting_structure": "a measured one from the Crystallography Open Database", "slab": {"atoms": 24, "thickness_A": 15.9, "surface_cell": {"a": 9.21, "b": 15.13, "gamma": 90.0}}}, "ground_state": {"method": "r²SCAN", "program": "dft", "energy_above_hull_meV_per_atom": 1, "magnetic_order": "none"}, "notes_on_the_results": {"notes": ["The surface energy is so low that long-range dispersion forces, which r²SCAN lacks, may add much to it.", "The atoms of so soft a crystal can stay where the learned potential left them, with forces under the limit, so the outer atoms' moves are unsure.", "Another cut of this face gives 0.096 J/m².", "The remaining notes are on the crystal's structure and ground state.", "Its volume ends 6% larger than in the measured structure from which it began, which is beyond the usual error."]}, "run_times": {"this_property": ["The learned potential PET-OMat, first guess at the structure, which DFT may not use (12 atoms): 8 s on 4 vCPUs (AMD EPYC).", "The learned potential PET-OMat, screening and relaxations of candidate slabs, 3 runs (at most 112 atoms): from 25 s (1 face) to 2.8 min (12 faces) on 16 vCPUs (AMD EPYC), summing to 3.9 min.", "r²SCAN relaxation in a fixed cell, 8 runs (cell with vacuum, 4 steps): from 24 s (12 atoms, 16 k-points) to 4.8 min (48 atoms, 6 k-points) on 16 vCPUs (Intel Xeon), summing to 15 min.", "r²SCAN single point, 11 runs: from 11 s (12 atoms, 180 k-points) to 3.8 min (48 atoms, 12 k-points, cell with vacuum) on 16 vCPUs, summing to 18 min.", "r²SCAN single point, 2 runs (12 atoms, 36 k-points, cell with vacuum): 72 s to 1.7 min each on 4 vCPUs (Intel Xeon).", "Together these used 10 vCPU-hours.", "These runs were for 8 cuts of its faces together."]}}